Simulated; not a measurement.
{"formula": "C6H8N2S4", "space_group": "P2_1/c", "property": "Bader charges", "method": {"name": "r²SCAN+rVV10, with Bader's analysis of the density", "program": "our DFT code", "known_error": "In our tests on over 100 crystals, our DFT code's and VASP's mean charges of an element differed by 0.01 e in the median, and by about 0.3 e at most, in perchlorates, where our DFT code's match a calculation with all the electrons."}, "notes": ["Sites are numbered by element in the order of the structure's list, and are given only where an element's atoms differ by 0.05 e or more.", "A Bader charge is not an oxidation state: in a salt it's usually smaller, and in an alloy it also counts how the atoms share the space.", "Our own script averages the atoms' charges, and gives any maximum of the density on a bond between two like atoms of a non-metal or metalloid to those atoms.", "The remaining notes are on the crystal's structure and ground state.", "In a crystal of molecules, the gap in r²SCAN+rVV10 was typically 35 to 45% narrower than by G₀W₀ in our tests."], "structure": {"cell": {"a": 6.224, "b": 7.547, "c": 10.236, "beta": 107.78}, "sites": [["C", "4e", 0.0186, 0.1011, 0.3085], ["C", "4e", 0.2452, 0.0303, 0.3066], ["C", "4e", 0.3196, 0.1693, 0.9447], ["H", "4e", 0.0636, 0.6779, 0.2837], ["H", "4e", 0.0945, 0.4954, 0.1808], ["H", "4e", 0.2366, 0.5245, 0.7065], ["H", "4e", 0.31, 0.5694, 0.8864], ["N", "4e", 0.3989, 0.0254, 0.009], ["S", "4e", 0.0682, 0.2423, 0.4585], ["S", "4e", 0.4437, 0.2137, 0.3372]], "relaxed_in": "r²SCAN+rVV10", "starting_structure": "a measured one from the Crystallography Open Database"}, "values": {"mean_charges_e": {"C": 0.08, "H": 0.08, "N": -0.84, "S": 0.14}, "charges_of_unlike_sites_e": {"C1": -0.09, "C2": -0.1, "C3": 0.44, "H1": 0.06, "H2": 0.09, "H3": 0.11, "H4": 0.06}, "mean_basin_volumes_Å3": {"C": 8.7, "H": 5.9, "N": 14.5, "S": 25.1}}, "ground_state": {"method": "r²SCAN+rVV10", "program": "our DFT code", "energy_above_hull_meV_per_atom": 248, "magnetic_order": "none"}, "notes_on_the_results": {"notes": ["The remaining notes are on the crystal's structure and ground state.", "Its volume ends 6% smaller than in the measured structure from which it began. The calculation leaves out thermal and zero-point expansion."]}, "run_times": {"this_property": ["Our DFT code, r²SCAN+rVV10 single point with Bader charges (40 atoms, 90 k-points): 20 s on 16 vCPUs (Intel Xeon)."]}}